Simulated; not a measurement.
{"formula": "Sc4Ru2PdGa", "space_group": "R-3m", "property": "electric field gradients and quadrupole couplings", "method": {"name": "r²SCAN", "program": "our DFT code", "known_error": "In our tests on 74 crystals, 83 quadrupole couplings of various elements lay typically 10% from the measured ones, and within 25% four times in five, though small ones can be far off."}, "notes": ["The gradients are for atoms at rest. Vzz is the tensor's principal value of largest size. A coupling is the size of eQVzz/h, for the isotope's tabulated quadrupole moment Q (Stone, IAEA, INDC(NDS)-0833, 2021). A site's number counts its element's sites in the structure's order.", "The gradient at Pd is what is left of large parts that cancel. In our repeats of gradients over 0.3 × 10²¹ V/m² that passed our other checks, our DFT code's and VASP's sizes differed by over a quarter at 3 of 36 sites of Pd and 12 of 55 of Pt."], "caution": "Some of these results are doubtful; see the notes after them.", "values": {"sites": {"Sc1": {"Vzz_1e21_V_per_m2": -0.76, "asymmetry": 0.0, "isotope": "45Sc", "quadrupole_coupling_size_MHz": 4.06, "highest_NQR_line_MHz": 0.87}, "Sc2": {"Vzz_1e21_V_per_m2": 0.57, "asymmetry": 0.0, "isotope": "45Sc", "quadrupole_coupling_size_MHz": 3.03, "highest_NQR_line_MHz": 0.649}, "Ru": {"Vzz_1e21_V_per_m2": -1.37, "asymmetry": 0.0, "isotope": "101Ru", "quadrupole_coupling_size_MHz": 15.2, "highest_NQR_line_MHz": 4.57}, "Pd": {"Vzz_1e21_V_per_m2": -0.33, "asymmetry": 0.0, "isotope": "105Pd", "quadrupole_coupling_size_MHz": 5.2, "highest_NQR_line_MHz": 1.56}, "Ga": {"Vzz_1e21_V_per_m2": -0.31, "asymmetry": 0.0, "Vzz_axis": "along c (towards a neighbouring Sc)", "isotope": "69Ga", "quadrupole_coupling_size_MHz": 1.29, "highest_NQR_line_MHz": 0.645}}}, "structure": {"cell": {"a": 4.584, "c": 22.604}, "sites": [["Sc", "6c", 0, 0, 0.1233], ["Sc", "6c", 0, 0, 0.374], ["Ru", "6c", 0, 0, 0.2487], ["Pd", "3a", 0, 0, 0], ["Ga", "3b", 0, 0, 0.5]], "relaxed_in": "r²SCAN", "starting_structure": "a calculated one from the Alexandria database"}, "ground_state": {"method": "r²SCAN", "program": "our DFT code", "energy_above_hull_meV_per_atom": 58, "magnetic_order": "none"}, "notes_on_the_results": {"notes": ["By Löwdin's projections, Ga's p orbital along the axis of Vzz holds 0.94 electrons, and the two across it 0.92 each on average. These counts move charge from anions to cations, so they compare only between sites with like neighbours, and to about 0.03 electron. In our tests an imbalance of under 0.2 electron followed the gradient poorly.", "At Sc1, Sc2, Ru and Pd, a coarser mesh of k-points may change the gradient by up to a quarter, or by 0.04 × 10²¹ V/m² where it is small."]}, "run_times": {"this_property": ["Our DFT code, r²SCAN single point with electric field gradients (8 atoms, 2,916 k-points): 13 s on 16 vCPUs (AMD EPYC).", "Our DFT code, r²SCAN single point with electric field gradients (8 atoms, 1,372 k-points): 22 s on 4 vCPUs (AMD EPYC).", "Our DFT code, r²SCAN single point (8 atoms, 864 k-points): 23 s on 4 vCPUs (AMD EPYC).", "Together these used 6.5 vCPU-minutes."]}}